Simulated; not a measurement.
{"formula": "FeNi4Pt3", "space_group": "Immm", "property": "electric field gradients and quadrupole couplings", "method": {"name": "r²SCAN", "program": "our DFT code", "known_error": "These runs use our DFT code's usual PAW data, as the ground state did."}, "notes": ["The gradients are for atoms at rest. Vzz is the tensor's principal value of largest size. A coupling is the size of eQVzz/h, for the isotope's tabulated quadrupole moment Q (Stone, IAEA, INDC(NDS)-0833, 2021). A site's number counts its element's sites in the structure's order.", "Spin–orbit coupling is left out, which can move the gradients at and beside Pt. In our tests it moved some heavy elements' by next to nothing, and Bi's in Bi₂Se₃ by over half.", "The gradients are those of the magnetic state, whose order, uneven filling of the orbitals or slight distortion can give a site a gradient or an asymmetry that the structure's symmetry forbids. Where it makes a site's atoms differ, the largest is given. An NQR line leaves out the hyperfine field of that order, which would split it.", "The remaining notes are on the crystal's structure and ground state.", "r²SCAN puts the magnetic metals Cr, Fe and Co too low in energy beside many of their compounds, so one that has been made can seem unstable, most of all where that element is among its competing phases.", "r²SCAN can give a metal moments that are too large, or that the real one lacks, and can choose the wrong order."], "caution": "Some of these results are doubtful; see the notes after them.", "structure": {"cell": {"a": 3.629, "b": 3.774, "c": 14.84}, "sites": [["Fe", "2a", 0, 0, 0], ["Ni", "4i", 0, 0, 0.2527], ["Ni", "4j", 0.5, 0, 0.3704], ["Pt", "2c", 0.5, 0.5, 0], ["Pt", "4j", 0.5, 0, 0.1309]], "relaxed_in": "r²SCAN", "starting_structure": "a calculated one from the Alexandria database"}, "values": {"sites": {"Fe": {"Vzz_1e21_V_per_m2": -1.85, "asymmetry": 0.19}, "Ni1": {"Vzz_1e21_V_per_m2": -1.1, "asymmetry": 0.45, "isotope": "61Ni", "quadrupole_coupling_size_MHz": 4.3, "highest_NQR_line_MHz": 2.22}, "Ni2": {"Vzz_1e21_V_per_m2": 2.38, "asymmetry": 0.47, "isotope": "61Ni", "quadrupole_coupling_size_MHz": 9.34, "highest_NQR_line_MHz": 4.84}, "Pt1": {"Vzz_1e21_V_per_m2": 8.29, "asymmetry": 0.11, "Vzz_axis": "along a"}, "Pt2": {"Vzz_1e21_V_per_m2": 4.49, "asymmetry": 0.12, "Vzz_axis": "along a"}}}, "ground_state": {"method": "r²SCAN", "program": "our DFT code", "energy_above_hull_meV_per_atom": 17, "magnetic_order": "ferromagnetic"}, "notes_on_the_results": {"notes": ["By Löwdin's projections in our DFT code, Pt1's d orbitals hold 9.05 electrons, and dxy + dx²−y² − (dxz + dyz)/2 − dz² is −0.06, with z along the axis of Vzz; Pt2's d orbitals hold 9.06 electrons, and dxy + dx²−y² − (dxz + dyz)/2 − dz² is −0.05, with z along the axis of Vzz. These counts move charge from anions to cations, so they compare only between sites with like neighbours, and to about 0.03 electron. A positive imbalance makes Vzz more positive, but uneven p orbitals, which aren't counted, often outweigh it.", "The gradient at Pt1 and Pt2 is what is left of large parts that cancel.", "The gradient at Ni1 and Ni2 is less sure than the known error says. In our repeats of gradients over 0.3 × 10²¹ V/m² that passed our other checks, our DFT code's and VASP's sizes differed by over a quarter at 17 of 48 sites of Ni, against 4% of the sites of most other elements.", "At Fe, Ni1 and Ni2, a coarser mesh of k-points may change the gradient by up to a quarter, or by 0.04 × 10²¹ V/m² where it is small.", "We haven't compared a gradient at Pt1 and Pt2 with measurement, so the known error doesn't cover it."]}, "run_times": {"this_property": ["Our DFT code, r²SCAN single point with electric field gradients (8 atoms, 4,096 k-points, spin-polarised): 1.8 min on 16 vCPUs (Intel Xeon).", "Our DFT code, r²SCAN single point with electric field gradients on a coarser k-mesh as a check (8 atoms, 1,728 k-points, spin-polarised): 54 s on 16 vCPUs (Intel Xeon).", "Our DFT code, r²SCAN single point (8 atoms, 1,125 k-points, spin-polarised): 72 s on 16 vCPUs (AMD EPYC).", "Together these used 63 vCPU-minutes."]}}